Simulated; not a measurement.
{"formula": "MnSO4·H2O", "space_group": "C2/c", "property": "lattice thermal conductivity", "of": {"temperature_K": 300}, "method": {"name": "the phonons' Boltzmann equation with three-phonon, four-phonon and isotope scattering but none by spins, and wave-like tunnelling between branches, on forces from r²SCAN+U", "program": "The DFT code, phono3py 4.13 and FourPhonon 1.3, with our own scripts for the force constants", "known_error": "In our tests near 300 K, some in PBEsol, crystals that were too anharmonic for this method or had imaginary modes came out at 0.3 to 4 times the measured value."}, "notes": ["The forces are those of the antiferromagnetic state that was calculated, at 0 K. Heat that the spins carry is left out, and so is their scattering of phonons. That scattering would lower the lattice's part, above all where the spins are disordered. In our test at 300 K, MnF₂, MnO and MnTe, and NiO and Fe₂O₃ with a U, came out at 0.7 to 1.4 times their measured conductivities, but Cr₂O₃ at 3.4 times.", "An element's sites are numbered in the order in which the structure lists them.", "Wavevectors q are in the reciprocal axes of the conventional cell.", "The remaining notes are on the crystal's structure and ground state.", "In our tests on oxides of divalent Mn or Ni, the gap in r²SCAN with a U was mostly too narrow, by up to 1.8 eV.", "r²SCAN+U can choose the wrong magnetic order, or give one to a crystal that really has none."], "caution": "Some of these results are doubtful; see the notes after them.", "values": {"conductivity_W_per_m_K": null}, "structure": {"cell": {"a": 6.924, "b": 7.915, "c": 7.806, "beta": 115.56}, "sites": [["Mn", "4c", 0.25, 0.25, 0], ["H", "8f", 0.09, 0.0341, 0.7111], ["S", "4e", 0, 0.4107, 0.25], ["O", "4e", 0, 0.8935, 0.25], ["O", "8f", 0.0186, 0.3047, 0.1032], ["O", "8f", 0.193, 0.4791, 0.8365]], "relaxed_in": "r²SCAN+U (U = 1.7 eV on Mn)", "starting_structure": "a measured one from the Crystallography Open Database"}, "ground_state": {"method": "r²SCAN+U", "program": "dft", "energy_above_hull_meV_per_atom": 0, "magnetic_order": "antiferromagnetic"}, "notes_on_the_results": {"notes": ["The conductivity isn't settled, since the calculation gives its phonons a mean width of 10.7% of their frequencies, which is too wide for the method, whose limit is 8%. That width may be the method's error, since the crystal has stiff bonds, with phonons up to 3431 cm⁻¹, and where such bonds swing, as in a molecular ion, this method can overstate four-phonon scattering. Without four-phonon scattering, whose calculated rates are unsure once they are so high, the mean width would be 2.7%. The fitted force constants give no imaginary phonon.", "The solution itself came to 1.40 W/(m K), as a mean over directions. That and the figures below may be far off, and count as no values. In our tests, crystals that were too anharmonic mostly came out at 0.4 to 0.9 times their measured conductivities, but CuI at 4 times. The force constants were fitted to the forces in 40 randomly displaced supercells, with Born charges found by perturbation theory with PBEsol+U, on the crystal as relaxed in that, with a U of 3.9 eV on Mn.", "By direction, the solution came to 1.79 W/(m K) along a, 1.34 along b and 1.41 along c, and its principal values are 0.99, 1.34 and 1.88. The lowest lies 18° from the normal to a and b.", "The heat capacity is 2.24 MJ/(m³ K). In displacements as large as classical thermal motion's, the cubic forces are 15% of the harmonic ones. The strongest bonds set that figure, which says little of a loosely held atom. Over all the modes, most of which carry little heat, the phonons' widths are on average 10.7% of their frequencies, and would be 2.7% without four-phonon scattering. Four-phonon collisions make 49% of the scattering of those that carry the heat.", "Half of the heat is carried by phonons below 60 cm⁻¹, and nine tenths below 264, in a spectrum that reaches 3431 and whose widest gap runs from 1581 to 3331. Half is carried by free paths of over 3.1 nm, in modes that hold 1.9% of the heat capacity. Half is carried by phonons that are faster than 2.3 km/s, and half by those that live longer than 1.6 ps. These medians follow whichever modes still carry the heat, so more scattering can raise them.", "By frequency, in steps of 50 cm⁻¹ from zero, the shares of the heat are 41, 24, 11, 7, 5, 5 and 2%, with 5% above 350. By branch, counted from the lowest at each wavevector, the first 6 carry 25, 27, 8, 4, 2 and 2%, and the other 48 together 33%.", "These are the 8 modes with the largest shares of the heat on this mesh of 350 wavevectors, each with its number of equivalent wavevectors, its frequency, speed and lifetime, and their joint share: branch 2 at q = (0, 1/5, 0), ×2, 24 cm⁻¹, 2.8 km/s, 15 ps, 3.5%; branch 2 at q = (1/7, 1/5, 0), ×4, 36 cm⁻¹, 3.1 km/s, 7.3 ps, 3.3%; branch 2 at q = (1/7, 0, 0), ×2, 26 cm⁻¹, 3.2 km/s, 10 ps, 2.6%; branch 1 at q = (0, 1/5, 1/5), ×4, 31 cm⁻¹, 2.3 km/s, 8.9 ps, 2.3%; branch 2 at q = (0, 1/5, 1/5), ×4, 37 cm⁻¹, 3.5 km/s, 3.6 ps, 2.2%; branch 1 at q = (0, 1/5, 0), ×2, 23 cm⁻¹, 3.0 km/s, 7.8 ps, 2.0%; branch 2 at q = (0, 0, 1/5), ×2, 29 cm⁻¹, 3.2 km/s, 6.6 ps, 1.9%; branch 1 at q = (1/7, 0, −1/5), ×2, 23 cm⁻¹, 3.1 km/s, 6.2 ps, 1.8%. The modes nearest Γ also stand for the longer waves that the mesh misses, so their shares, and those of the lowest frequencies, depend on the mesh. The four-phonon rates are sampled at random, so the lifetime and share of a mode that is scattered mostly that way can be far off.", "It would be 115% higher without four-phonon scattering, the same with one isotope of each element, and the same by relaxation times, which treat every collision as resisting the flow. The rise without four-phonon scattering is more than those collisions' share suggests, partly since it rests on modes with little other scattering, which are sampled coarsely. Tunnelling between modes gives 43% of it, or 0.60 W/(m K), which is left out of the shares of the heat above. Our own correction for the longest sound waves, which phono3py's mesh samples poorly, gives 7% of the conductivity. In grains of 100 nm, whose walls scatter every phonon, it is 1.33 W/(m K), or 95% as much. That includes 0.60 W/(m K) of tunnelling, which was calculated again with the walls' scattering added to the modes' widths. Of the heat in those grains, tunnelling aside, half is carried below 67 cm⁻¹ and nine tenths below 269, and the lowest three branches carry 57%. With tunnelling, the conductivity within such a grain is 1.73 W/(m K) along a, 1.25 along b and 1.36 along c. Tunnelling isn't calculated again for the mean values without four-phonon scattering and with one isotope of each element, but is held at 0.60 W/(m K).", "By the fitted force constants, the lowest optical mode at Γ is 51 cm⁻¹, with 90% of its kinetic energy on O (67% on O2 and 19% on O3); and the lowest mode of the waves that double the cell, at q = (0, 0, 1/2), is 45 cm⁻¹, with 62% of its kinetic energy on O (41% on O2 and 18% on O3), 19% on S and 18% on Mn. A mode can be low because its atoms are heavy, so these shares needn't show which atom is held most loosely.", "At 300 K its phonons are strongly damped. Heat then also shifts their frequencies, which is left out, and can change the value by a third or more. The widths and the four-phonon share may be too high, and the conductivity too low, since the crystal has stiff bonds, with phonons up to 3431 cm⁻¹, and where such bonds swing, as in a molecular ion, this method can overstate four-phonon scattering. Hydrogen's zero-point motion is large, and its effect on the force constants is left out. In our test, r²SCAN gave LiH 1.5 times its measured conductivity, and NaH 3 times a pressed pellet's.", "A separate calculation of its harmonic spectrum, by frozen waves, found no imaginary mode at its own wavevectors."]}, "run_times": {"this_property": ["Drawing of randomly displaced supercells: 2 s on 4 vCPUs (AMD EPYC).", "r²SCAN+U single point, 44 runs (spin-polarised): from 17 s (108 atoms, 4 k-points) to 1.8 min (180 atoms, 2×2×2 k-mesh) on 16 vCPUs, summing to 29 min.", "PBEsol+U single point (36 atoms, 24 k-points, spin-polarised): 19 s on 4 vCPUs (AMD EPYC).", "PBEsol+U single point (36 atoms, 120 k-points, spin-polarised): 19 s on 16 vCPUs (AMD EPYC).", "PBEsol+U relaxation (36 atoms, 24 k-points, spin-polarised, 7 steps): 17 s on 16 vCPUs (AMD EPYC).", "PBEsol+U single point with band energies, 2 runs (36 atoms, 120 k-points, spin-polarised): 21 s (bands at 20 k-points) and 40 s (bands at 71 k-points) on 16 vCPUs (AMD EPYC).", "PBEsol+U DFPT permittivity and Born charges with their ground state (36 atoms, 24 k-points, further k-points of its own for the field's response, spin-polarised): 41 s on 16 vCPUs (AMD EPYC).", "phono3py and FourPhonon, phonon Boltzmann transport with three-phonon scattering and randomly sampled four-phonon processes, after a fit of force constants to given forces (18 atoms, 350 three-phonon q-points): 7.0 min on 16 vCPUs (AMD EPYC).", "Together these used 10 vCPU-hours."]}}